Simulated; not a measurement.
{"material": "amorphous SiO₂/largely crystalline HfO₂ with an oxide layer of 75% Na and 25% Dy", "family": "dipole layers between amorphous silica and largely crystalline hafnia", "design": {"dopant": "Na", "codopant": "Dy", "share": 25}, "added_cations_1e14_per_cm2": {"Dy": 1.81, "Na": 5.44}, "method": "Learned potentials made this structure. NEP89 quenched the two films, and PET-MAD relaxed them, and then, with every mass set to 25 u, melted the middle of the stack at 5000 K, held it at 3200 K for 4.5 ps, cooled it to 1400 K in 9 ps and then to 100 K, and relaxed it. r²SCAN in our DFT code at 500 eV (PAW, Γ point, dipole correction) then relaxed it for up to 12 steps, towards 0.12 eV/Å. Atoms tagged 0 stayed where the potentials put them, and those tagged 2 moved as one body. The undoped stacks' and crystalline oxides' values were calculated beforehand in our DFT code, with the same PAW files. A threshold shift is the vacuum step of a blank, which is the same stack with a layer of HfO₂, less this stack's. The learned potential is poor for open 4f shells, so it melted Y in place of Dy, and only the DFT relaxation tells the two apart. There Dy is trivalent, with its 4f electrons held in the core, so their levels are left out of the gap.", "check_against_measurements": "This method missed its check: for six elements, differences between mean shifts were 0.32 V off, where 0.25 was allowed and predicting no change gives 0.44. That supports a large change's direction, and not its size. The other quantities are unchecked. Measured with Dy alone, in other stacks: about −0.25 V from a 1 nm cap, of which an unknown share reached the interface (Van Elshocht et al., Journal of Vacuum Science and Technology B 27, 209, 2009). No measured shift was compared for Na.", "limits": "There is no silicon channel, gate metal or fixed charge, and the layer was put at the interface by hand. The potentials have no explicit long-range electrostatics. PET-MAD's energies favour large dipoles more than r²SCAN's do, so it probably exaggerates differences between layers. The slab's free faces can set its gap. The melt's height is fixed by an assumed volume for each oxide, which the added thickness mostly repeats.", "note": "This is one small glass. Its step scatters from glass to glass by 0.6 to 1.2 V, depending on the layer, so only the mean of many is a prediction. A state's shares are as our DFT code divides it among the atoms, and another division would give other shares.", "caution": "Some of these results are doubtful; see the notes after them.", "zero_of_the_shifts": "The blank only adds HfO₂ to HfO₂, which should shift nothing, yet its vacuum step lies 0.26 ± 0.05 V from that of the stack with no layer, for an unknown cause. So the zero of these shifts is unsure by about that much, and those from the blank were mostly more negative than the measured ones.", "threshold_shift_of_all_cells_V": {"mean": -1.34, "standard_error": 0.082, "cells": 127, "mean_from_the_stack_with_no_layer": -1.087}, "r2SCAN": {"vacuum_step_hafnia_less_silica_eV": -0.77, "slab_gap_eV": 4.416, "highest_filled_state_shares": {"O": 0.95, "Si": 0.0, "Hf": 0.05, "Dy": 0.0, "Na": 0.01}, "lowest_empty_state_shares": {"O": 0.45, "Si": 0.03, "Hf": 0.43, "Dy": 0.01, "Na": 0.08}, "threshold_shift_V": -0.87, "largest_force_left_eV_per_angstrom": 0.117, "dopants": {"Dy": {"effective_coordination_number": 5.27, "oxygen_bond_angstrom": 2.247, "share_of_its_oxygens_on_Si": 0.78, "share_of_its_oxygens_on_Hf": 0.33}, "Na": {"effective_coordination_number": 3.96, "oxygen_bond_angstrom": 2.387, "share_of_its_oxygens_on_Si": 0.75, "share_of_its_oxygens_on_Hf": 0.45}}, "Si_O_Si_bridges": 42, "oxygens_on_one_Si": 12, "O_O_bonds": 0}, "HSE06_on_that_structure": {"vacuum_step_hafnia_less_silica_eV": -0.875, "slab_gap_eV": 5.382}, "structure_from_the_learned_potentials": {"cell_angstrom": [10.5, 10.5, 28.0], "elements": "O O Si O Si O Si O O O O Si O Si O O Si O O O O O O Si O O O O Si O O O Si Si Si O O Si O O Si O Si O O Si Si O O Si O Si Si O Si Si O O O O O O O O O O O Si O O Si Si O O Hf Hf O O O Hf Hf O O O O Hf Hf O Hf O Hf Hf O O O O O O O Hf Hf O O O O O O O O O Hf Hf O O O Hf Hf O O Hf O Hf O O O O Hf O Hf Hf O Hf Hf O O O O O Hf O Hf O O O Dy O Na Na Na O O Dy Na Na O O Na O", "tags": "00001100111011010101000000110000100001011011001110101111010001100100101011122122111212212221211121221111211112211212122221222111222112221212122111111111111111", "positions_angstrom": [[2.664, 7.051, 7.431], [5.564, 3.476, 7.903], [6.219, 0.589, 6.933], [2.446, 10.055, 8.843], [5.102, 3.467, 11.882], [8.463, 9.904, 10.242], [6.163, 3.412, 6.402], [1.375, 8.033, 5.398], [4.161, 4.531, 12.611], [5.218, 8.156, 11.914], [10.031, 8.106, 11.693], [8.824, 4.387, 7.22], [6.693, 3.908, 11.828], [4.947, 2.083, 14.476], [7.292, 1.156, 8.045], [0.593, 5.566, 11.261], [5.41, 6.345, 5.909], [4.209, 7.347, 9.655], [6.736, 7.254, 5.599], [0.423, 10.07, 10.163], [0.376, 8.959, 7.65], [8.032, 5.595, 7.9], [9.531, 3.603, 8.46], [0.558, 3.048, 8.482], [3.46, 4.846, 8.481], [6.916, 9.828, 6.198], [5.17, 2.071, 12.79], [6.02, 9.714, 9.881], [0.179, 8.973, 6.052], [4.008, 6.889, 5.215], [3.392, 2.081, 8.503], [5.607, 4.732, 5.585], [0.293, 3.912, 11.266], [7.649, 8.38, 6.39], [3.836, 6.4, 8.358], [9.908, 4.815, 6.08], [5.872, 1.86, 5.936], [9.762, 9.714, 11.221], [5.21, 6.528, 7.507], [1.303, 7.686, 9.817], [7.904, 2.804, 11.743], [7.77, 8.082, 8.001], [5.574, 8.127, 10.371], [9.357, 6.684, 9.656], [9.162, 8.438, 5.753], [3.307, 0.58, 7.88], [7.929, 6.81, 8.943], [9.876, 0.013, 12.571], [9.207, 3.613, 11.148], [0.934, 4.253, 5.974], [0.939, 3.292, 12.597], [4.21, 3.451, 8.766], [7.262, 0.356, 9.653], [4.484, 9.133, 17.159], [1.145, 9.16, 9.056], [2.902, 6.726, 15.398], [0.987, 2.714, 5.353], [4.605, 3.309, 10.338], [1.383, 4.032, 7.504], [1.86, 5.415, 5.341], [4.829, 0.07, 7.629], [1.053, 3.204, 10.002], [7.324, 1.615, 10.714], [2.594, 0.757, 6.425], [7.766, 3.491, 6.421], [8.356, 2.317, 13.209], [0.278, 0.039, 5.545], [2.464, 6.873, 5.811], [2.577, 6.288, 13.88], [0.528, 1.597, 7.734], [0.066, 6.975, 10.634], [1.073, 1.298, 6.204], [2.172, 6.97, 18.712], [7.328, 7.024, 18.488], [5.676, 7.396, 17.195], [2.162, 8.876, 22.365], [0.692, 8.879, 20.971], [7.604, 4.848, 16.783], [8.663, 8.887, 20.764], [2.164, 1.874, 22.364], [3.298, 8.854, 18.75], [7.178, 0.071, 18.755], [4.604, 3.634, 19.117], [1.017, 0.127, 22.785], [9.706, 1.915, 17.066], [2.163, 5.372, 22.362], [10.08, 3.625, 21.249], [9.722, 8.79, 17.026], [7.417, 5.377, 22.349], [3.461, 7.124, 22.734], [4.826, 7.126, 21.259], [0.29, 0.15, 17.171], [3.46, 0.125, 22.74], [7.181, 1.856, 16.952], [4.485, 7.155, 15.483], [3.34, 2.201, 14.629], [8.663, 1.876, 20.767], [1.568, 9.357, 18.036], [0.695, 5.374, 20.966], [4.824, 0.126, 21.261], [3.428, 5.358, 18.53], [4.64, 1.869, 17.24], [1.749, 1.549, 17.539], [9.733, 0.129, 19.054], [3.409, 8.88, 20.779], [7.296, 3.589, 18.933], [1.761, 7.812, 15.834], [4.205, 0.166, 19.185], [0.618, 3.371, 15.291], [5.938, 8.877, 20.965], [4.827, 3.625, 21.258], [5.953, 0.223, 17.037], [9.836, 3.561, 19.046], [5.941, 1.874, 20.972], [10.282, 5.447, 17.269], [10.082, 7.126, 21.247], [0.619, 7.308, 17.508], [8.714, 7.129, 22.717], [6.27, 0.124, 22.783], [7.416, 8.877, 22.35], [8.666, 5.378, 20.764], [0.57, 3.476, 17.284], [1.016, 3.626, 22.785], [8.712, 0.129, 22.727], [3.413, 1.873, 20.778], [7.005, 8.921, 16.8], [8.349, 8.829, 18.56], [5.065, 5.406, 17.35], [7.418, 1.875, 22.354], [10.078, 0.129, 21.252], [3.461, 3.622, 22.734], [3.325, 2.017, 18.69], [8.38, 1.845, 18.651], [5.941, 5.377, 20.964], [6.271, 3.63, 22.78], [1.019, 7.123, 22.78], [9.801, 7.219, 19.13], [8.711, 3.628, 22.72], [8.532, 5.288, 18.51], [3.412, 5.372, 20.778], [6.019, 3.602, 17.286], [0.694, 1.877, 20.97], [6.272, 7.128, 22.778], [4.649, 7.248, 19.034], [2.407, 4.088, 14.146], [5.699, 3.345, 15.172], [3.151, 6.595, 11.684], [7.952, 3.621, 14.974], [0.233, 8.714, 14.158], [6.763, 7.022, 10.039], [2.142, 3.809, 18.544], [10.371, 1.712, 13.896], [2.985, 0.146, 15.58], [5.777, 10.245, 12.761], [5.46, 0.597, 14.996], [0.626, 0.168, 15.223], [5.32, 6.386, 13.47], [2.608, 5.409, 16.388]]}, "structure_after_r2SCAN": {"cell_angstrom": [10.5, 10.5, 28.0], "elements": "O O Si O Si O Si O O O O Si O Si O O Si O O O O O O Si O O O O Si O O O Si Si Si O O Si O O Si O Si O O Si Si O O Si O Si Si O Si Si O O O O O O O O O O O Si O O Si Si O O Hf Hf O O O Hf Hf O O O O Hf Hf O Hf O Hf Hf O O O O O O O Hf Hf O O O O O O O O O Hf Hf O O O Hf Hf O O Hf O Hf O O O O Hf O Hf Hf O Hf Hf O O O O O Hf O Hf O O O Dy O Na Na Na O O Dy Na Na O O Na O", "tags": "00001100111011010101000000110000100001011011001110101111010001100100101011122122111212212221211121221111211112211212122221222111222112221212122111111111111111", "positions_angstrom": [[2.664, 7.051, 7.431], [5.564, 3.476, 7.903], [6.219, 0.589, 6.933], [2.446, 10.055, 8.843], [4.928, 3.583, 11.884], [8.432, 9.974, 10.163], [6.163, 3.412, 6.402], [1.375, 8.033, 5.398], [3.979, 4.695, 12.53], [5.162, 8.212, 11.906], [9.945, 8.214, 11.657], [8.824, 4.387, 7.22], [6.54, 3.958, 11.836], [4.363, 2.175, 14.37], [7.292, 1.156, 8.045], [0.477, 5.624, 11.209], [5.41, 6.345, 5.909], [4.187, 7.371, 9.637], [6.736, 7.254, 5.599], [0.398, 10.138, 10.118], [0.376, 8.959, 7.65], [8.032, 5.595, 7.9], [9.531, 3.603, 8.46], [0.558, 3.048, 8.482], [3.46, 4.846, 8.481], [6.916, 9.828, 6.198], [4.873, 2.176, 12.759], [5.985, 9.732, 9.86], [0.179, 8.973, 6.052], [4.008, 6.889, 5.215], [3.392, 2.081, 8.503], [5.607, 4.732, 5.585], [0.18, 3.991, 11.22], [7.649, 8.38, 6.39], [3.836, 6.4, 8.358], [9.908, 4.815, 6.08], [5.872, 1.86, 5.936], [9.71, 9.816, 11.15], [5.21, 6.528, 7.507], [1.272, 7.74, 9.844], [7.747, 2.86, 11.721], [7.77, 8.082, 8.001], [5.539, 8.156, 10.369], [9.323, 6.752, 9.631], [9.162, 8.438, 5.753], [3.307, 0.58, 7.88], [7.89, 6.814, 8.942], [9.79, 0.17, 12.461], [9.092, 3.634, 11.146], [0.934, 4.253, 5.974], [0.835, 3.44, 12.56], [4.21, 3.451, 8.766], [7.199, 0.396, 9.641], [3.728, 9.44, 16.984], [1.129, 9.192, 9.055], [2.345, 6.994, 15.188], [0.987, 2.714, 5.353], [4.542, 3.34, 10.33], [1.383, 4.032, 7.504], [1.86, 5.415, 5.341], [4.829, 0.07, 7.629], [0.992, 3.23, 10.012], [7.205, 1.666, 10.685], [2.594, 0.757, 6.425], [7.766, 3.491, 6.421], [8.134, 2.346, 13.192], [0.278, 0.039, 5.545], [2.464, 6.873, 5.811], [2.114, 6.48, 13.683], [0.528, 1.597, 7.734], [0.001, 7.058, 10.633], [1.073, 1.298, 6.204], [1.501, 7.312, 18.475], [6.673, 7.346, 18.277], [4.999, 7.767, 17.049], [1.448, 9.251, 22.188], [-0.022, 9.254, 20.795], [6.981, 5.075, 16.567], [7.948, 9.262, 20.587], [1.45, 2.249, 22.188], [2.572, 9.18, 18.582], [6.492, 0.443, 18.709], [3.914, 4.0, 18.949], [0.302, 0.502, 22.609], [8.991, 2.278, 16.815], [1.449, 5.747, 22.186], [9.366, 4.0, 21.072], [9.012, 9.152, 16.832], [6.703, 5.752, 22.172], [2.747, 7.499, 22.558], [4.112, 7.501, 21.082], [-0.396, 0.507, 17.013], [2.746, 0.5, 22.563], [6.429, 2.173, 16.887], [3.913, 7.499, 15.291], [2.747, 2.149, 14.314], [7.949, 2.251, 20.59], [0.847, 9.665, 17.857], [-0.019, 5.749, 20.789], [4.11, 0.501, 21.085], [2.779, 5.721, 18.344], [3.877, 2.267, 17.056], [0.974, 1.904, 17.539], [9.038, 0.497, 18.879], [2.694, 9.255, 20.602], [6.6, 3.968, 18.785], [1.159, 8.036, 15.623], [3.6, 0.526, 18.946], [0.278, 3.631, 15.185], [5.224, 9.252, 20.789], [4.113, 4.0, 21.082], [5.153, 0.57, 17.127], [9.143, 3.904, 18.868], [5.226, 2.249, 20.796], [9.636, 5.8, 17.07], [9.368, 7.501, 21.071], [-0.083, 7.686, 17.309], [7.999, 7.504, 22.54], [5.556, 0.499, 22.607], [6.701, 9.252, 22.174], [7.952, 5.753, 20.587], [-0.094, 3.822, 17.112], [0.302, 4.001, 22.609], [7.998, 0.504, 22.55], [2.698, 2.248, 20.602], [6.286, 9.329, 16.771], [7.665, 9.192, 18.402], [4.469, 5.783, 17.224], [6.704, 2.25, 22.178], [9.364, 0.504, 21.075], [2.746, 3.996, 22.558], [2.609, 2.405, 18.532], [7.704, 2.214, 18.491], [5.226, 5.752, 20.788], [5.557, 4.004, 22.603], [0.305, 7.498, 22.603], [9.131, 7.594, 18.942], [7.997, 4.003, 22.543], [7.85, 5.619, 18.296], [2.698, 5.747, 20.602], [5.328, 3.946, 17.135], [-0.02, 2.252, 20.793], [5.558, 7.503, 22.602], [3.956, 7.615, 18.877], [2.167, 4.278, 14.153], [4.924, 3.571, 15.037], [3.035, 6.691, 11.621], [7.347, 3.332, 15.044], [-0.241, 8.941, 14.006], [6.725, 7.04, 10.036], [1.47, 4.197, 18.351], [10.206, 1.927, 13.768], [2.453, 0.019, 15.28], [5.508, 10.339, 12.835], [4.914, 0.772, 15.002], [0.169, 0.372, 15.151], [5.085, 6.481, 13.52], [2.13, 5.683, 16.194]]}, "notes_on_the_results": {"known_limit": "Where our DFT code holds a lanthanide's 4f shell in the core, it uses pslibrary's PAW files with an added f projector. That projector was set by agreement with VASP, so a repeat in VASP isn't wholly independent. "}, "run_times": ["melt and quench of 2 cells with the learned potential PET-MAD, 64 runs (158 atoms): 2,603 to 5,170 s each on 4 vCPUs (AMD EPYC, Intel Xeon).", "r²SCAN relaxation in our DFT code, 127 runs (158 atoms): 119 to 779 s each on 16 vCPUs (AMD EPYC, Intel Xeon).", "HSE06 single point in our DFT code, 4 runs (158 atoms): 431 to 1,361 s each on 16 vCPUs (AMD EPYC, Intel Xeon)."]}